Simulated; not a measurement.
{"material": "Fm-3m Ir(111) on P6₃/mmc Zr(0001)", "family": "joints between two conductors", "design": {"substrate": "Zr", "film": "Ir", "fit": 1}, "method": "One abrupt interface between two stoichiometric slabs in vacuum, at 0 K, with the film strained to the substrate. Indices are on the axes of each space group's standard setting. Each crystal was relaxed beforehand in r²SCAN+rVV10 in VASP. The learned potential PET-MAD ranked its faces and endings, and with D3 chose the arrangement, and but for magnetic metals and some other magnets set the film's thinning and inner displacements and each slab's far face, which DFT holds as they are. r²SCAN+rVV10 in our DFT code (PAW, 480 eV, dipole correction) relaxed up to 6 Å on each side of the interface, and the same atoms of each slab alone, for up to three pairs of endings. The values are those of the pair with the highest work of separation less the cost of its two cuts, which is the potential's less what the bare slabs gain in DFT.", "check_against_measurements": {"summary": "The works were compared with published values for 30 pairs. The 6 pairs of solid elements, whose values rest on estimated surface energies, were 0.27 J/m² off (root mean square), but the 24 of a metal on a carbide, nitride or boride, mostly measured as liquid drops and then raised by 28% (the median by which the solid metals' calculated surface energies exceed their liquids' measured surface tensions), were 1.3 J/m² too high on average, and their differences hardly beat predicting none (1.15 against 1.26 J/m²). The work functions of 41 faces, nearly all of elements, were 0.31 eV off, and 0.11 eV too low on average. Works between other compounds, and the distance, are unchecked. About a fifth of the library was added after this comparison: most of its magnets, ordered alloys and semimetals, every crystal of over 24 atoms, and those with Pr, Nd or a noble gas.", "properties": {"work of separation": {"bar": "missed, with an error in a change of 1.18 J/m², against a bar of 0.45 and 1.44 for predicting no change", "least_change_taken_as_resolved": "1.45 J/m²"}, "contact potential": {"bar": "missed, with an error in a change of 0.41 eV, against a bar of 0.30 and 0.82 for predicting no change", "least_change_taken_as_resolved": "0.45 eV"}}}, "warnings": ["Nothing tests how far the two crystals would react in time, or whether this interface could be grown. Other faces, endings or oxygen contents can give very different values."], "substrate": {"formula": "Zr", "space_group": "P6_3/mmc", "lattice_lengths_A": [3.236, 3.236, 5.14], "face": "(0001)", "cells_in_the_ending": 1, "outer_planes_before_relaxing": "Zr, Zr at 2.6 Å", "bare_work_function_eV": 4.39}, "film": {"formula": "Ir", "space_group": "Fm-3m", "lattice_lengths_A": [3.833, 3.833, 3.833], "face": "(111)", "cells_in_the_ending": 1, "outer_planes_before_relaxing": "Ir, Ir at 2.2 Å", "note": "The lattice lengths are the unstrained crystal's, and the bare levels the strained film's.", "bare_work_function_eV": 5.56}, "fit": "4 cells of Ir(111) on 3 of Zr(0001), with [1-10] along [1-100], in 27.2 Å² and 39 atoms; the film is strained by +3.4% and +3.4% in the plane and −1.5% along its normal", "values": {"work_of_separation_J_per_m2": 5.99, "shortest_distance_across_A": 2.52, "contact_potential_eV": 1.17}, "standard_errors": {}, "definitions": {"work_of_separation_J_per_m2": "The energy to part the interface into two relaxed slabs, with the film still strained.", "shortest_distance_across_A": "The shortest distance between an atom of the substrate and one of the film.", "contact_potential_eV": "The film's work function less the substrate's, on the bare faces that join."}, "search": ["the learned potential PET-MAD, with D3's dispersion, relaxed 32 placings, and has a work of separation of 5.92 J/m² for this one", "Zr ends, before relaxing and in one cell of its face, in Zr, Zr at 2.6 Å"], "other_endings": [], "bonding": "shortest distance across 2.52 Å (Ir–Zr, the film's atom first); contacts within 1.17 times their covalent radii and 0.7 Å of both atoms' shortest: Ir–Zr 25.7 per nm² at 2.52–3.22 Å", "structure": {"cell_A": [[0.0, 5.605, 0.0], [-4.854, -2.803, 0.0], [0.0, 0.0, 38.4]], "symbols": "Zr Zr Zr Zr Zr Zr Zr Zr Zr Zr Zr Zr Zr Zr Zr Ir Ir Ir Ir Ir Ir Ir Ir Ir Ir Ir Ir Ir Ir Ir Ir Ir Ir Ir Ir Ir Ir Ir Ir", "substrate_atoms": 15, "positions_from_the_learned_potential_A": [[-1.63, 0.93, 7.56], [-3.24, 1.87, 9.98], [-1.62, 0.93, 12.59], [-3.23, 1.87, 15.14], [-1.68, 0.96, 17.74], [-3.25, -1.87, 7.56], [-4.85, -0.94, 9.98], [-3.24, -1.87, 12.59], [-4.85, -0.93, 15.16], [-3.21, 3.68, 17.75], [-0.01, 3.74, 7.56], [-1.62, 4.67, 9.98], [-0.0, 3.74, 12.59], [-1.62, -0.93, 15.14], [-4.79, 0.99, 17.74], [-4.03, 0.5, 30.84], [-4.84, 1.9, 28.73], [-0.8, 3.3, 26.56], [-4.02, 0.49, 24.36], [-4.84, 1.83, 22.21], [-0.92, 3.21, 20.01], [-4.03, -2.31, 30.84], [-4.84, -0.9, 28.73], [-0.8, 0.5, 26.56], [-4.05, -2.32, 24.36], [-4.84, -0.9, 22.21], [-0.65, 0.44, 20.0], [-1.6, 1.9, 30.84], [-2.41, 3.3, 28.73], [-3.22, 1.9, 26.56], [-1.61, 1.92, 24.36], [-2.47, 3.33, 22.21], [-3.22, 1.9, 19.96], [-1.6, -0.9, 30.84], [-2.41, 0.5, 28.73], [-3.22, -0.9, 26.56], [-1.6, -0.9, 24.37], [-2.36, 0.53, 22.21], [-3.24, -0.75, 20.0]], "relaxed_positions_A": [[-1.63, 0.93, 7.56], [-3.24, 1.87, 9.98], [-1.62, 0.93, 12.59], [-3.25, 1.88, 15.13], [-1.69, 0.96, 17.74], [-3.25, -1.87, 7.56], [-4.85, -0.94, 9.98], [-3.24, -1.87, 12.59], [-4.86, -0.93, 15.18], [-3.26, 3.69, 17.75], [-0.01, 3.74, 7.56], [-1.62, 4.67, 9.98], [0.0, 3.74, 12.59], [-1.63, -0.93, 15.18], [-4.83, 0.99, 17.75], [-4.0, 0.5, 30.85], [-4.81, 1.9, 28.74], [-0.77, 3.31, 26.56], [-4.0, 0.49, 24.37], [-4.83, 1.84, 22.22], [-0.89, 3.17, 20.02], [-4.0, -2.3, 30.85], [-4.81, -0.9, 28.74], [-0.77, 0.5, 26.56], [-4.02, -2.32, 24.38], [-4.81, -0.91, 22.22], [-0.65, 0.43, 20.0], [-1.58, 1.9, 30.85], [-2.39, 3.31, 28.74], [-3.2, 1.91, 26.56], [-1.59, 1.91, 24.38], [-2.44, 3.32, 22.22], [-3.22, 1.88, 19.97], [-1.58, -0.9, 30.85], [-2.39, 0.5, 28.74], [-3.2, -0.9, 26.56], [-1.59, -0.91, 24.38], [-2.35, 0.53, 22.22], [-3.22, -0.79, 20.01]], "largest_force_eV_per_A": 0.037}, "run_times": ["structure search with the learned potential PET-MAD and D3 (39 atoms): 75 s on 16 vCPUs (AMD EPYC).", "r²SCAN+rVV10 relaxation of a slab in our DFT code, 3 runs (15 to 39 atoms): 18 to 73 s each on 16 vCPUs (AMD EPYC, Intel Xeon).", "r²SCAN+rVV10 single point of a slab in our DFT code, 3 runs (15 to 39 atoms): 17 to 114 s each on 16 vCPUs (AMD EPYC)."]}